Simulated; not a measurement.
{"formula": "MnCo5", "space_group": "P4/mmm", "property": "magnetic moments under pressure", "method": {"name": "r²SCAN, from cells of slightly less and more volume with the shape and atoms relaxed, at 0 K", "program": "dft", "known_error": "In our tests of r²SCAN on three strongly magnetic metals, the net moment's fall with pressure was within 12% of the measured one in two of them, but three times too small in YFe₂, and in 29 crystals whose d ln m/d ln V was 1 or more, another meta-GGA found no magnetic order in half, and typically differed by a factor of two in the rest."}, "notes": ["The remaining notes are on the crystal's structure and ground state.", "r²SCAN puts the magnetic metals Cr, Fe and Co too low in energy beside many of their compounds, so one that has been made can seem unstable, most of all where that element is among its competing phases.", "r²SCAN can give a metal moments that are too large, or that the real one lacks, and can choose the wrong order."], "caution": "The crystal's structure or ground state is in some doubt; see the notes after the results.", "values": {"log_moment_slope_with_log_volume": 0.45, "hydrostatic_bulk_modulus_GPa": 185}, "structure": {"cell": {"a": 2.824, "c": 8.549}, "sites": [["Mn", "1a", 0, 0, 0], ["Co", "1d", 0.5, 0.5, 0.5], ["Co", "2g", 0, 0, 0.3367], ["Co", "2h", 0.5, 0.5, 0.1776]], "relaxed_in": "r²SCAN", "starting_structure": "a calculated one from the Alexandria database"}, "ground_state": {"method": "r²SCAN", "program": "dft", "energy_above_hull_meV_per_atom": 6, "magnetic_order": "ferromagnetic"}, "notes_on_the_results": {"notes": ["With 2% less and more volume (steps of 0.02 in ln V), and the shape and atoms relaxed, in the same magnetic order, the pressure changes by +3.91 and −3.50 GPa, which is a bulk modulus of 185 GPa. Each 1% of volume changes a by 0.31% and c by 0.37%.", "The integral of the spin density's size, which is 2.39 μB per atom, changes by −0.89% when squeezed and by +0.91% when stretched, so d ln m/d ln V is 0.45. The net moment changes by −0.095 and +0.103 μB per formula unit.", "The remaining notes are on the crystal's structure and ground state.", "The crystal's relaxation moved far from the starting structure."]}, "run_times": {"this_property": ["r²SCAN relaxation in a fixed cell, 7 runs (6 atoms, 1,296 k-points, spin-polarised): from 9 s (1 step) to 23 s (3 steps) on 16 vCPUs, summing to 1.8 min."]}}